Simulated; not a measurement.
{"formula": "K2EuF6", "space_group": "Immm", "property": "Bader charges", "method": {"name": "r²SCAN, with Bader's analysis of the density", "program": "our DFT code", "known_error": "In our tests on over 100 crystals, our DFT code's and VASP's mean charges of an element differed by 0.01 e in the median, and by about 0.3 e at most, in perchlorates, where our DFT code's match a calculation with all the electrons."}, "notes": ["Sites are numbered by element in the order of the structure's list, and are given only where an element's atoms differ by 0.05 e or more.", "A Bader charge is not an oxidation state: in a salt it's usually smaller, and in an alloy it also counts how the atoms share the space.", "Our own script averages the atoms' charges, and gives any maximum of the density on a bond between two like atoms of a non-metal or metalloid to those atoms.", "The remaining notes are on the crystal's structure and ground state.", "r²SCAN puts Eu's filled 4f levels too high, which narrows the gap of a compound of divalent Eu or closes it, and its volume can be 5% too small. It also binds trivalent Eu too weakly, by about 0.6 eV for each Eu atom beyond its usual error, in our test against measurement.", "Beside the open 4f shell of trivalent Ce, Eu or Yb, the gap in r²SCAN usually opens at the 4f levels, and was 4 to 8 times too narrow in our tests on five oxides.", "r²SCAN can choose the wrong magnetic order, or give one to a crystal that really has none."], "caution": "The crystal's structure or ground state is in some doubt; see the notes after the results.", "values": {"mean_charges_e": {"K": 0.9, "Eu": 2.46, "F": -0.71}, "charges_of_unlike_sites_e": {"F1": -0.75, "F2": -0.69}, "mean_basin_volumes_Å3": {"K": 18.6, "Eu": 13.4, "F": 15.5}}, "structure": {"cell": {"a": 4.033, "b": 6.112, "c": 12.105}, "sites": [["K", "4i", 0, 0, 0.3354], ["Eu", "2a", 0, 0, 0], ["F", "4h", 0, 0.2986, 0.5], ["F", "8l", 0, 0.2203, 0.1411]], "relaxed_in": "r²SCAN", "starting_structure": "a guess, made by putting other elements into another crystal's structure, and relaxing or resizing it with learned potentials"}, "ground_state": {"method": "r²SCAN", "program": "our DFT code", "energy_above_hull_meV_per_atom": 0, "magnetic_order": "ferromagnetic", "kind_of_order_is_decided_in_this_method": false}, "notes_on_the_results": {"notes": ["The basins leave out 4% of the cell, where the density is under 0.001 electrons per bohr³.", "The remaining notes are on the crystal's structure and ground state.", "Learned potentials relaxed some other structures of this formula and put them higher, and DFT didn't calculate them, so one may still be lower.", "Its Eu has a moment of about 6 μB, which marks it as trivalent, or nearly so. The real trivalent ion has no moment in its ground state, since its orbital moment, which is left out here, cancels its spin. r²SCAN also puts its one empty majority-spin 4f level at or just above the Fermi level, which closes any real gap or makes it far too narrow.", "The magnetic order is undecided, since the lowest states are too close to rank with confidence."]}, "run_times": {"this_property": ["Our DFT code, r²SCAN single point with Bader charges (9 atoms, 324 k-points, spin-polarised): 1.9 min on 4 vCPUs (Intel Xeon)."]}}